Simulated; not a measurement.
{"formula": "SrLaAl", "space_group": "Cmcm", "property": "a calculation that gave no result", "of": {"calculation": "magnetocrystalline anisotropy", "settings": {"functional": "r2SCAN", "self-consistent": false}}, "method": {"name": "magnetocrystalline anisotropy, for the crystal as relaxed in r²SCAN", "program": "dft"}, "notes": ["The remaining notes are on the crystal's structure and ground state.", "r²SCAN can give a metal moments that are too large, or that the real one lacks, and can choose the wrong order."], "caution": "The crystal's structure or ground state is in some doubt; see the notes after the results.", "structure": {"cell": {"a": 4.658, "b": 22.763, "c": 4.397}, "sites": [["Sr", "4c", 0, 0.1867, 0.25], ["La", "4c", 0, 0.4299, 0.25], ["Al", "4c", 0, 0.0338, 0.25]], "relaxed_in": "r²SCAN", "starting_structure": "a calculated one from the Alexandria database"}, "ground_state": {"method": "r²SCAN", "program": "dft", "energy_above_hull_meV_per_atom": 63, "magnetic_order": "ferromagnetic", "kind_of_order_is_decided_in_this_method": false}, "notes_on_the_results": {"notes": ["The anisotropy is not settled, since the spins' response to spin–orbit coupling could not be solved.", "The remaining notes are on the crystal's structure and ground state.", "The magnetic order is undecided, since a rougher run with opposed spins, which are slight within the atomic spheres, ended near or below parallel spins and wasn't followed up."]}, "run_times": {"this_calculation": ["r²SCAN single point with force-theorem magnetic anisotropy, stopped by an error (6 atoms, 243 k-points, spin-polarised): 3.1 min on 16 vCPUs (Intel Xeon)."]}}